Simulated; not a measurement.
{"formula": "CaSnSeS", "space_group": "Pmm2", "property": "Seebeck coefficient against doping and temperature", "of": {"carriers": "electrons"}, "method": {"name": "Boltzmann equation at a constant relaxation time, on HSE06's bands with spin–orbit coupling, as our own script fitted them to its levels and r²SCAN's", "program": "The DFT code and BoltzTraP2 26.3.1", "known_error": "In our tests on five undoped semimetals at 300 K, it had the wrong sign in two, and missed the measured coefficients by 8 to 79 μV/K, while it gave another, Fe₂VAl, a false gap of about 1 eV. In later tests with the DFT code on ScAs and WSi₂, whose bands overlap by over 1 eV, it had the right signs, and missed their small coefficients by up to 7 μV/K. In our tests on 16 doped crystals with gaps under 1 eV in r²SCAN, it missed 66 measured coefficients by 20 μV/K in the median, and nine in ten by under 70."}, "notes": ["BoltzTraP2 interpolated the bands from 448 k-points that symmetry leaves distinct, and misses further points near the edges by about 2 meV.", "The undoped values hang on the gap, and the coefficient above all on the assumption that electrons and holes have the same relaxation time.", "Each mass is that of one parabolic band with as many electrons and the same conductivity or Seebeck coefficient. Those are of the electrons alone, and count the undoped crystal's own among them.", "The values without an axis are for grains of all orientations side by side.", "While one sign of carrier conducts, the coefficient depends on how the relaxation time changes with energy, and not on its length. The second set of values has scattering in proportion to the density of states, which in doped crystals missed measurements by more, nearly always falling short, and sometimes had the wrong sign.", "Doping only moves the Fermi level in the static crystal's bands, which is crude at 10²¹ per cm³. Phonon drag and polarons are left out, and whether the crystal can be so doped or so heated isn't calculated.", "The remaining notes are on the crystal's structure and ground state.", "With spin–orbit coupling a gap in r²SCAN+rVV10 is usually too narrow, so it needn't be nearer the real one than the gap without."], "caution": "Some of these results are doubtful; see the notes after them.", "structure": {"cell": {"a": 4.124, "b": 5.866, "c": 4.182}, "sites": [["Ca", "1a", 0, 0, 0], ["Sn", "1d", 0.5, 0.5, 0.4677], ["Se", "1c", 0.5, 0, 0.497], ["S", "1b", 0, 0.5, 0.033]], "relaxed_in": "r²SCAN+rVV10", "starting_structure": "a calculated one from the Alexandria database"}, "values": {"net_doping_per_cm3": [1e+18, 1e+19, 1e+20, 1e+21], "seebeck_coefficient_microvolt_per_K": {"300 K": [-237, -92, -52, null], "600 K": [-29, -177, -98, null], "900 K": [25, -141, -142, null]}, "seebeck_coefficient_with_scattering_by_density_of_states_microvolt_per_K": {"300 K": [-196, -43, -18, null], "600 K": [11, -83, -26, null], "900 K": [50, -32, -39, null]}, "seebeck_coefficient_by_axis_microvolt_per_K": {"a": {"300 K": [-255, -106, -58, null], "600 K": [-99, -204, -106, null], "900 K": [-62, -200, -148, null]}, "b": {"300 K": [-206, -78, -51, null], "600 K": [143, -132, -104, null], "900 K": [182, 13, -165, null]}, "c": {"300 K": [-239, -87, -46, null], "600 K": [-108, -174, -89, null], "900 K": [-60, -174, -129, null]}}, "conductivity_over_relaxation_time_1e18_per_ohm_m_s": {"300 K": [0.23, 1.8, 12, null], "600 K": [0.58, 1.6, 11, null], "900 K": [1.6, 1.9, 11, null]}, "conductivity_over_relaxation_time_by_axis_1e18_per_ohm_m_s": {"a": {"300 K": [0.19, 1.7, 15, null], "600 K": [0.48, 1.6, 14, null], "900 K": [1.3, 2.0, 13, null]}, "b": {"300 K": [0.14, 0.95, 4.9, null], "600 K": [0.53, 0.84, 4.9, null], "900 K": [1.7, 1.3, 5.1, null]}, "c": {"300 K": [0.36, 2.7, 16, null], "600 K": [0.71, 2.3, 15, null], "900 K": [1.7, 2.5, 14, null]}}, "undoped_seebeck_coefficient_microvolt_per_K": {"300 K": 56, "600 K": 58, "900 K": 49}, "undoped_seebeck_coefficient_with_scattering_by_density_of_states_microvolt_per_K": {"300 K": 103, "600 K": 64, "900 K": 61}, "undoped_seebeck_coefficient_by_axis_microvolt_per_K": {"a": {"300 K": 30, "600 K": -11, "900 K": -36}, "b": {"300 K": 211, "600 K": 202, "900 K": 194}, "c": {"300 K": -59, "600 K": -32, "900 K": -37}}, "undoped_conductivity_over_relaxation_time_1e18_per_ohm_m_s": {"300 K": 0.066, "600 K": 0.58, "900 K": 1.6}, "undoped_conductivity_over_relaxation_time_by_axis_1e18_per_ohm_m_s": {"a": {"300 K": 0.051, "600 K": 0.46, "900 K": 1.3}, "b": {"300 K": 0.068, "600 K": 0.63, "900 K": 1.8}, "c": {"300 K": 0.079, "600 K": 0.66, "900 K": 1.7}}, "undoped_carriers_of_each_sign_per_cm3": {"300 K": 1.2e+17, "600 K": 1.4e+18, "900 K": 4.5e+18}, "fermi_level_above_the_conduction_band_bottom_eV": {"300 K": [-0.02, 0.08, 0.28, null], "600 K": [-0.06, 0.04, 0.26, null], "900 K": [-0.08, 0.0, 0.23, null]}, "conductivity_mass_in_electron_masses": {"300 K": [0.13, 0.16, 0.24, null], "600 K": [0.17, 0.18, 0.25, null], "900 K": [0.2, 0.21, 0.26, null]}, "seebeck_mass_in_electron_masses": {"300 K": [0.15, 0.15, 0.38, null], "600 K": [0.19, 0.21, 0.38, null], "900 K": [0.26, 0.28, 0.41, null]}, "highest_power_factor_over_relaxation_time_1e10_W_per_m_K2_s": {"300 K": 3.2, "600 K": 14, "900 K": 36}, "doping_at_that_power_factor_per_cm3": {"300 K": 8e+19, "600 K": 4e+20, "900 K": 4e+20}, "seebeck_coefficient_at_that_power_factor_microvolt_per_K": {"300 K": -59, "600 K": -63, "900 K": -95}, "with_a_coefficient_of_at_least_100_microvolt_per_K": {"highest_power_factor_over_relaxation_time_1e10_W_per_m_K2_s": {"300 K": 1.7, "600 K": 11, "900 K": 31}, "doping_at_that_power_factor_per_cm3": {"300 K": 3e+18, "600 K": 9e+19, "900 K": 3e+20}, "seebeck_coefficient_at_that_power_factor_microvolt_per_K": {"300 K": -158, "600 K": -101, "900 K": -101}}, "gap_of_these_bands_eV": 0.13}, "ground_state": {"method": "r²SCAN+rVV10", "program": "dft", "energy_above_hull_meV_per_atom": 82, "magnetic_order": "none"}, "notes_on_the_results": {"notes": ["The bands are r²SCAN's, corrected by a fit to HSE06's own levels at 70 k-points. Near the edges the fit misses a point that is left out of it by about 3 meV, on average.", "The bands have a gap of 0.13 eV, against a gap of 0.02 eV in r²SCAN with spin–orbit coupling. A narrow gap or an overlap can change much with the method, and these results with it.", "Within 0.3 eV of their bottom, the conduction bands have minima at a point near k = (0.02, 0.45, 0.5) (one valley, in one spin–orbit branch), at a point near k = (0.49, 0.48, 0) (one valley, in one spin–orbit branch, 0.14 eV higher) and at a point near k = (0, 0.42, 0.5) (2 valleys, in one spin–orbit branch, 0.17 eV higher). Here k is in the reciprocal axes of the conventional cell. Valleys with a barrier of under 15 meV between them count as one. Where the coupling parts the spins, a valley that is named for a point may lie beside it.", "The undoped crystal's own electrons and holes change the coefficient by 10 μV/K or more up to 10¹⁸ per cm³ at 300 K, up to 10¹⁹ at 600 K and up to 10¹⁹ at 900 K, and the second set's often at heavier doping and lower temperature too. Those values, of which some even have their sign reversed, hang on the gap, and on giving electrons and holes the same relaxation time.", "A null Seebeck coefficient at one doping is where the Fermi level would lie over 0.5 eV beyond the gap, which wasn't calculated.", "The highest power factor is sought among the dopings of 10¹⁷ to 10²¹ per cm³ that give the coefficient the carriers' own sign, and leave the Fermi level within 0.5 eV of the gap. At 600 and 900 K it is still rising at one of those limits. At 300, 600 and 900 K its coefficient is under 100 μV/K in size, so the carriers' own conduction of heat would leave a poor thermoelectric.", "The remaining notes are on the crystal's structure and ground state.", "In r²SCAN+rVV10, a gap as narrow as this crystal's is often half the real one, or less."]}, "run_times": {"this_property": ["r²SCAN single point, 2 runs (4 atoms): 7 s (96 k-points) and 10 s (392 k-points) on 4 vCPUs (AMD EPYC).", "r²SCAN single point with band energies, 3 runs (4 atoms, 216 k-points): from 8 s (bands at 11 k-points) to 22 s (bands at 222 k-points) on 4 vCPUs (AMD EPYC), summing to 39 s.", "r²SCAN+SOC single point with band energies, 4 runs (4 atoms, 200 k-points): from 9 s (bands at 80 k-points) to 16 s (bands at 174 k-points) on 16 vCPUs, summing to 51 s.", "r²SCAN+SOC single point with band energies, 4 runs (4 atoms, 200 k-points): from 35 s (bands at 14 k-points) to 39 s (bands at 8 k-points) on 4 vCPUs (Intel Xeon), summing to 2.4 min.", "Gaussian-process model of a hybrid's correction to the bands, 3 runs: 1 to 2 s each on 4 vCPUs (AMD EPYC), summing to 5 s.", "HSE06+SOC single point with band energies, 2 runs (4 atoms, 64 k-points, light settings): 67 s (bands at 20 k-points) and 82 s (bands at 28 k-points) on 16 vCPUs (Intel Xeon).", "BoltzTraP2, band interpolation and Boltzmann transport (4 atoms, 6 bands, 448 irreducible k-points): 23 s on 4 vCPUs (AMD EPYC).", "BoltzTraP2, band interpolation and search for valleys (4 atoms, 6 bands, 448 irreducible k-points): 20 s on 4 vCPUs (AMD EPYC).", "Together these used 70 vCPU-minutes."]}}